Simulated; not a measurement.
{"formula": "Cu2Cr3NbS8", "space_group": "C2", "property": "orbital make-up of the electronic states", "method": {"name": "r²SCAN, with Löwdin's projections of the states", "program": "our DFT code", "known_error": "In our tests on 61 crystals, our DFT code and VASP agreed within 0.05 eV on a centre and 1 point on a share nine times in ten, but another choice of orbitals often changes a share by 10 to 60% of itself, and typically moves a centre by 0.1 eV, or by 0.3 for an early metal's d and 0.7 for a metal's p."}, "notes": ["Our DFT code projects the states on free atoms' orbitals, made orthogonal by Löwdin's method, and our own script averages over energy, so counts and shares are approximate.", "A shell's centre is the mean energy of the middle 80% of its filled states, over all its element's atoms, and its marks are the means around their 10% and 90% points. Its count includes its share of the bonds, so a formally empty shell has one too.", "Energies are from the Fermi level, and states are counted down to −12 eV, or −17 for Cr 3d, Nb 4d and S 3p. A shell may have gaps between its marks, so its centre is a mean and needn't be a level. Weight in a distant band can pull a mark far out, and the centre too.", "Densities of states are of both spins, and are converged to about 5%, except beside narrow peaks and in dips. Those at the Fermi level are averaged over about 0.1 eV, so beside a steep edge they take in its tail.", "The rest of the states lies in shells that aren't named, such as most elements' outer s, or in no orbital, as between the atoms. Most metals' empty p shells aren't projected on, so their neighbours' counts and shares take in part of that weight.", "The remaining notes are on the crystal's structure and ground state.", "r²SCAN can give a metal moments that are too large, or that the real one lacks, and can choose the wrong order."], "caution": "The crystal's structure or ground state is in some doubt; see the notes after the results.", "structure": {"cell": {"a": 11.997, "b": 7.093, "c": 6.973, "beta": 124.09}, "sites": [["Cu", "4c", 0.1265, 0, 0.8746], ["Cr", "2a", 0, 0.4903, 0], ["Cr", "4c", 0.2497, 0.7416, 0.5016], ["Nb", "2b", 0, 0.5104, 0.5], ["S", "4c", 0.004, 0.7371, 0.2479], ["S", "4c", 0.0089, 0.2551, 0.2563], ["S", "4c", 0.241, 0.4936, 0.259], ["S", "4c", 0.2469, 0.4896, 0.7336]], "relaxed_in": "r²SCAN", "starting_structure": "a calculated one from the Materials Project"}, "values": {"filled_shells": {"Cu 3d": {"electrons_per_atom": 9.6, "centre_eV": -2.27, "lower_mark_eV": -4.2, "upper_mark_eV": -1.0}, "Cr 3d": {"electrons_per_atom": 4.7, "centre_eV": -2.62, "lower_mark_eV": -5.8, "upper_mark_eV": -1.1}, "Nb 4d": {"electrons_per_atom": 3.7, "centre_eV": null, "lower_mark_eV": null, "upper_mark_eV": -1.3}, "S 3p": {"electrons_per_atom": 4.7, "centre_eV": -3.78, "lower_mark_eV": -5.8, "upper_mark_eV": -1.3}}, "states_at_the_fermi_level_per_eV_per_atom": 0.018, "mean_states_per_eV_per_atom_in_ranges_from_the_fermi_level": {"−1.5 to 0 eV": 0.62, "−0.3 to 0 eV": 0.088, "0 to 0.3 eV": 0.068, "0 to 1.5 eV": 0.32}, "shares_at_the_fermi_level_percent": {"S 3p": 37, "Nb 4d": 29, "Cu 3d": 14, "Cr 3d": 12, "the rest": 8}, "states_at_the_fermi_level_per_eV_per_atom_of_its_element": {"Cu 3d": 0.018, "Cr 3d": 0.01, "Nb 4d": 0.072, "S 3p": 0.012}}, "ground_state": {"method": "r²SCAN", "program": "our DFT code", "energy_above_hull_meV_per_atom": 0, "magnetic_order": "antiferromagnetic"}, "notes_on_the_results": {"notes": ["Part of Nb 4d lies far down, among the s bands, which pull its lower mark down to −10.4 eV, and can pull its centre too, which comes out at −4.27 eV, so neither is given as a value.", "Within 1.5 eV of the Fermi level the density of states, per eV and atom and averaged over about 0.1 eV, is highest (1.27) at −1.25 eV. It stays above half of that from −2.93 to −1.02 eV, which reaches beyond those 1.5 eV. Within 1.5 eV of the Fermi level it is lowest (0.018) at the Fermi level.", "The remaining notes are on the crystal's structure and ground state.", "The ground state's bands, in r²SCAN, touch or overlap only slightly, and that functional can close a real gap."]}, "run_times": {"this_property": ["Our DFT code, r²SCAN single point with density of states (28 atoms, 144 k-points, 726-point k-mesh for the density of states, spin-polarised): 7.1 min on 16 vCPUs (AMD EPYC)."]}}